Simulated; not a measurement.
{"formula": "RbKCa2Sb2", "space_group": "P4mm", "property": "refractive index and optical absorption", "method": {"name": "r²SCAN+rVV10 by independent particles, moved to HSE06's gap, without excitons, local fields, phonons or spin–orbit coupling", "program": "dft", "known_error": "In our tests on 54 crystals with direct gaps over 1.2 eV, it missed the refractive index measured below the gap by 3% on average, while Abbe numbers were about a quarter too high, and absorption near the edge was often only half the measured."}, "notes": ["If p, d or f levels of Sb form a band edge, spin–orbit coupling mixes them, which can brighten a weak or forbidden transition, though not one that parity forbids, and can shrink the spread between polarisations.", "The onsets share the error of HSE06's gap. In our tests on 150 semiconductors to which it gave 1 to 4 eV, HSE06 missed the measured gap by 0.3 eV on average, and was up to about 1 eV too narrow in ionic ones.", "The remaining notes are on the crystal's structure and ground state.", "The gap in r²SCAN+rVV10 is typically 20 to 30% too narrow, by our tests."], "caution": "Some of these results are doubtful; see the notes after them.", "structure": {"cell": {"a": 5.326, "c": 8.325}, "sites": [["Rb", "1a", 0, 0, 0], ["K", "1b", 0.5, 0.5, 0.2687], ["Ca", "2c", 0.5, 0, 0.6345], ["Sb", "1a", 0, 0, 0.4344], ["Sb", "1b", 0.5, 0.5, 0.8367]], "relaxed_in": "r²SCAN+rVV10", "starting_structure": "a calculated one from the Open Quantum Materials Database"}, "values": {"refractive_index_at_long_wavelengths": 2.42, "electronic_permittivity": 5.86, "refractive_index_at_589_nm": 2.8, "refractive_index_at_589_nm_by_polarisation": {"across c": 2.8, "along c": 2.81}, "birefringence_at_long_wavelengths": 0.02, "birefringence_at_589_nm": 0.009, "abbe_number": null, "onset_of_direct_absorption_at_1_per_μm_eV": 2.45, "onset_above_band_gap_eV": 0.27, "onset_of_direct_absorption_at_10_per_μm_eV": 2.73, "direct_absorption_at_589_nm_per_μm": 0, "efficiency_of_an_ideal_solar_cell_0.5_μm_thick_by_direct_absorption_percent": 12.1}, "ground_state": {"method": "r²SCAN+rVV10", "program": "dft", "energy_above_hull_meV_per_atom": 8, "magnetic_order": "none"}, "notes_on_the_results": {"notes": ["Every transition is moved up by 0.32 eV, which makes the least direct gap 2.32 eV, as in HSE06. The band gap in HSE06 is 2.18 eV, and without phonons nothing is absorbed between the two.", "The transition across r²SCAN+rVV10's least direct gap, at M, is forbidden or nearly so: its Kane energy 2|p|²/m is under 0.01 eV. The first transition at that point whose mean Kane energy is 1 eV or more lies 0.11 eV higher.", "Some polarisation reaches 1 per μm at 2.41 eV, and at 2.55 eV all of them do, a spread of 0.14 eV. By axis, it is first reached at 2.55 eV across c and 2.41 eV along c.", "Up to 9 eV, the mean ε₂, smoothed by 0.1 eV, has peaks of 13 at 3.7 eV, 2.5 at 6.9 eV and 2.3 at 8.4 eV.", "The mean index rises by 0.5661 from 656 to 486 nm, for an Abbe number of 3.2, which doesn't count, since the crystal absorbs at or near those wavelengths.", "Sunlight (AM1.5G) offers 11.0 mA/cm² above the band gap of 2.18 eV, of which a film 500 nm thick on a mirror, with no reflection at its front, absorbs 7.0 by direct transitions. With only the radiative loss of a perfect absorber with that gap, a film's efficiency would be 12.1%.", "Spin–orbit coupling, which is left out, narrows the least direct gap by 0.09 eV, and may move the onsets by as much."]}, "run_times": {"this_property": ["HSE06 single point with band energies (6 atoms, 75 k-points, bands at 7 k-points): 23 s on 16 vCPUs (Intel Xeon).", "r²SCAN+rVV10 single point with independent-particle optics (6 atoms, 64 k-points, 84 bands, k·p interpolation between the k-points): 34 s on 4 vCPUs (Intel Xeon).", "r²SCAN+rVV10 single point with independent-particle optics (6 atoms, 64 k-points, 1 k-point for the optics, 24 empty bands): 16 s on 4 vCPUs (Intel Xeon).", "Together these used 9.5 vCPU-minutes."]}}